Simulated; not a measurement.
{"material": "Pm-3m YPt₃(110) on Pm-3n Mo₃Ga(110)", "family": "joints between two conductors", "design": {"substrate": "Mo3Ga", "film": "YPt3", "fit": 1}, "method": "One abrupt interface between two stoichiometric slabs in vacuum, at 0 K, with the film strained to the substrate. Indices are on the axes of each space group's standard setting. Each crystal was relaxed beforehand in r²SCAN+rVV10 in VASP. The learned potential PET-MAD ranked its faces and endings, and with D3 chose the arrangement, and but for magnetic metals and some other magnets set the film's thinning and inner displacements and each slab's far face, which DFT holds as they are. r²SCAN+rVV10 in our DFT code (PAW, 480 eV, dipole correction) relaxed up to 6 Å on each side of the interface, and the same atoms of each slab alone, for up to three pairs of endings. The values are those of the pair with the highest work of separation less the cost of its two cuts, which is the potential's less what the bare slabs gain in DFT.", "check_against_measurements": {"summary": "The works were compared with published values for 30 pairs. The 6 pairs of solid elements, whose values rest on estimated surface energies, were 0.27 J/m² off (root mean square), but the 24 of a metal on a carbide, nitride or boride, mostly measured as liquid drops and then raised by 28% (the median by which the solid metals' calculated surface energies exceed their liquids' measured surface tensions), were 1.3 J/m² too high on average, and their differences hardly beat predicting none (1.15 against 1.26 J/m²). The work functions of 41 faces, nearly all of elements, were 0.31 eV off, and 0.11 eV too low on average. Works between other compounds, and the distance, are unchecked. About a fifth of the library was added after this comparison: most of its magnets, ordered alloys and semimetals, every crystal of over 24 atoms, and those with Pr, Nd or a noble gas.", "properties": {"work of separation": {"bar": "missed, with an error in a change of 1.18 J/m², against a bar of 0.45 and 1.44 for predicting no change", "least_change_taken_as_resolved": "1.45 J/m²"}, "contact potential": {"bar": "missed, with an error in a change of 0.41 eV, against a bar of 0.30 and 0.82 for predicting no change", "least_change_taken_as_resolved": "0.45 eV"}}}, "warnings": ["Nothing tests how far the two crystals would react in time, or whether this interface could be grown. Other faces, endings or oxygen contents can give very different values."], "substrate": {"formula": "Mo3Ga", "space_group": "Pm-3n", "lattice_lengths_A": [4.935, 4.935, 4.935], "face": "(110)", "cells_in_the_ending": 1, "outer_planes_before_relaxing": "Mo₂, Mo₂ at 0.9 Å, Mo₂ at 1.7 Å, Ga₂ at 2.6 Å", "on_the_relaxed_bare_face": "each element's outermost atom lies at a depth of 0.0 Å for Mo and 2.6 Å for Ga", "bare_work_function_eV": 4.01}, "film": {"formula": "YPt3", "space_group": "Pm-3m", "lattice_lengths_A": [4.088, 4.088, 4.088], "face": "(110)", "cells_in_the_ending": 1, "outer_planes_before_relaxing": "Pt₂, YPt at 1.4 Å, Pt₂ at 2.9 Å", "on_the_relaxed_bare_face": "each element's outermost atom lies at a depth of 0.0 Å for Pt and 1.2 Å for Y", "note": "The lattice lengths are the unstrained crystal's, and the bare levels the strained film's.", "bare_work_function_eV": 4.95}, "fit": "3 cells of YPt₃(110) on 2 of Mo₃Ga(110), with [1-11] along [1-10], in 68.9 Å² and 112 atoms; the film is strained by −1.4% and −1.4% in the plane and +1.5% along its normal", "values": {"work_of_separation_J_per_m2": 5.47, "shortest_distance_across_A": 2.57, "contact_potential_eV": 0.93}, "standard_errors": {}, "definitions": {"work_of_separation_J_per_m2": "The energy to part the interface into two relaxed slabs, with the film still strained.", "shortest_distance_across_A": "The shortest distance between an atom of the substrate and one of the film.", "contact_potential_eV": "The film's work function less the substrate's, on the bare faces that join."}, "search": ["the learned potential PET-MAD, with D3's dispersion, relaxed 80 placings of 9 pairs of endings, and has a work of separation of 5.72 J/m² for this one", "Mo₃Ga ends, before relaxing and in one cell of its face, in Mo₂, Mo₂ at 0.9 Å, Mo₂ at 1.7 Å, Ga₂ at 2.6 Å", "YPt₃ ends, before relaxing and in one cell of its face, in Pt₂, YPt at 1.4 Å, Pt₂ at 2.9 Å"], "other_endings": ["in the same DFT with YPt₃ ending in Pt, YPt at 1.4 Å, Pt₂ at 2.9 Å (the cut goes through a plane of Pt₂, and leaves it partly filled, with Pt), which ranks 0.86 J/m² behind: contact potential +0.18 eV and work of separation 4.65 J/m², with a bare work function of 4.20 eV for YPt₃ and Pt–Mo nearest across (its joined cell's furthest atom, of Pt, moved 2.51 Å; less sure, for a rearranged joined cell)", "in the same DFT with Mo₃Ga ending in Ga₂, Mo₂ at 0.9 Å, Mo₂ at 1.7 Å, Mo₂ at 2.6 Å, which ranks 0.97 J/m² behind: contact potential +0.32 eV and work of separation 4.53 J/m², with a bare work function of 4.63 eV for Mo₃Ga and Pt–Ga nearest across (its joined cell's furthest atom, of Pt, moved 0.37 Å)"], "bonding": "shortest distance across 2.57 Å (Pt–Mo, the film's atom first); contacts within 1.17 times their covalent radii and 0.7 Å of both atoms' shortest: Pt–Mo 43.5 per nm² at 2.57–3.23 Å, Y–Mo 4.4 per nm² at 3.01–3.56 Å", "structure": {"cell_A": [[0.0, 6.979, 0.0], [-9.87, 0.0, 0.0], [0.0, 0.0, 38.4]], "symbols": "Ga Ga Mo Mo Mo Mo Mo Mo Ga Ga Mo Mo Mo Mo Mo Mo Ga Ga Mo Mo Mo Mo Mo Mo Ga Ga Mo Mo Mo Mo Mo Mo Ga Ga Mo Mo Mo Mo Mo Mo Ga Ga Mo Mo Mo Mo Mo Mo Ga Ga Mo Mo Mo Mo Mo Mo Ga Ga Mo Mo Mo Mo Mo Mo Y Pt Pt Pt Y Pt Pt Pt Y Pt Pt Pt Y Pt Pt Pt Y Pt Pt Pt Y Pt Pt Pt Y Pt Pt Pt Y Pt Pt Pt Y Pt Pt Pt Y Pt Pt Pt Y Pt Pt Pt Y Pt Pt Pt", "substrate_atoms": 64, "positions_from_the_learned_potential_A": [[-4.93, 6.95, 6.92], [-2.47, 3.52, 6.93], [-2.46, 6.2, 7.72], [-4.94, 4.27, 7.71], [-3.7, 1.75, 8.62], [-1.23, 1.75, 8.62], [-2.47, 4.43, 9.43], [-4.93, 6.04, 9.42], [-4.93, 3.49, 10.31], [-2.46, 0.0, 10.31], [-2.46, 2.61, 11.17], [-4.93, 0.88, 11.16], [-3.7, 5.23, 12.04], [-1.23, 5.23, 12.04], [-2.47, 0.87, 12.91], [-4.94, 2.62, 12.91], [-4.94, 0.0, 13.78], [-2.47, 3.49, 13.78], [-2.46, 6.1, 14.64], [-4.95, 4.38, 14.64], [-3.7, 1.74, 15.51], [-1.24, 1.74, 15.51], [-2.48, 4.34, 16.39], [-4.92, 6.13, 16.39], [-4.9, 3.45, 17.21], [-2.48, 0.04, 17.23], [-2.49, 2.56, 18.22], [-4.88, 0.96, 18.21], [-3.75, 5.29, 19.04], [-1.27, 5.2, 18.67], [-2.01, 0.55, 19.88], [-5.07, 3.02, 19.87], [-9.86, 6.95, 6.92], [-7.4, 3.52, 6.93], [-7.4, 6.2, 7.72], [-0.0, 4.27, 7.71], [-8.64, 1.75, 8.62], [-6.16, 1.75, 8.62], [-7.4, 4.43, 9.43], [-9.87, 6.04, 9.42], [-9.87, 3.49, 10.31], [-7.4, 0.0, 10.31], [-7.4, 2.61, 11.17], [-9.87, 0.88, 11.16], [-8.64, 5.23, 12.04], [-6.17, 5.23, 12.04], [-7.4, 0.87, 12.91], [0.0, 2.62, 12.91], [0.0, 0.0, 13.78], [-7.4, 3.49, 13.78], [-7.39, 6.09, 14.63], [-0.01, 4.38, 14.63], [-8.64, 1.74, 15.5], [-6.17, 1.75, 15.5], [-7.41, 4.34, 16.37], [-9.86, 6.12, 16.39], [-9.84, 3.45, 17.18], [-7.42, 0.05, 17.19], [-7.41, 2.59, 18.19], [-9.83, 0.93, 18.19], [-8.67, 5.27, 19.02], [-6.21, 5.22, 18.65], [-7.01, 0.62, 19.76], [-0.09, 2.94, 19.76], [-1.85, 0.65, 31.48], [-0.2, 2.98, 31.24], [-2.68, 2.96, 30.08], [-1.01, 5.33, 30.08], [-0.2, 2.98, 28.48], [-1.85, 0.65, 28.58], [-1.02, 5.31, 27.04], [-2.68, 2.97, 27.04], [-1.86, 0.65, 25.59], [-0.21, 2.98, 25.6], [-2.69, 2.98, 24.07], [-1.05, 5.32, 24.09], [-0.18, 2.95, 22.78], [-1.89, 0.68, 22.55], [-0.89, 5.29, 21.22], [-2.64, 2.97, 21.0], [-5.14, 2.98, 31.48], [-3.49, 5.3, 31.24], [-5.97, 5.29, 30.08], [-4.3, 0.67, 30.08], [-3.49, 5.31, 28.48], [-5.14, 2.98, 28.58], [-4.31, 0.66, 27.04], [-5.97, 5.3, 27.04], [-5.12, 2.97, 25.59], [-3.49, 5.3, 25.54], [-5.93, 5.29, 24.09], [-4.3, 0.65, 24.06], [-3.48, 5.3, 22.54], [-5.12, 2.95, 22.54], [-4.41, 0.64, 21.0], [-6.03, 5.3, 21.22], [-8.43, 5.31, 31.48], [-6.78, 0.65, 31.24], [-9.26, 0.63, 30.08], [-7.59, 3.0, 30.08], [-6.78, 0.65, 28.48], [-8.43, 5.31, 28.58], [-7.6, 2.98, 27.04], [-9.26, 0.65, 27.04], [-8.43, 5.31, 25.57], [-6.77, 0.65, 25.59], [-9.28, 0.63, 24.11], [-7.58, 3.0, 24.12], [-6.82, 0.69, 22.77], [-8.4, 5.3, 22.59], [-7.58, 3.08, 21.01], [-9.33, 0.57, 21.03]], "relaxed_positions_A": [[-4.93, 6.95, 6.92], [-2.47, 3.52, 6.93], [-2.46, 6.2, 7.72], [-4.94, 4.27, 7.71], [-3.7, 1.75, 8.62], [-1.23, 1.75, 8.62], [-2.47, 4.43, 9.43], [-4.93, 6.04, 9.42], [-4.93, 3.49, 10.31], [-2.46, 0.0, 10.31], [-2.46, 2.61, 11.17], [-4.93, 0.88, 11.16], [-3.7, 5.23, 12.04], [-1.23, 5.23, 12.04], [-2.47, 0.87, 12.91], [-4.94, 2.62, 12.91], [-4.94, 0.0, 13.78], [-2.47, 3.49, 13.78], [-2.47, 6.1, 14.66], [-4.94, 4.37, 14.66], [-3.71, 1.73, 15.52], [-1.25, 1.74, 15.52], [-2.49, 4.34, 16.4], [-4.93, 6.12, 16.42], [-4.91, 3.45, 17.24], [-2.48, 0.03, 17.28], [-2.5, 2.59, 18.24], [-4.9, 0.92, 18.24], [-3.78, 5.28, 19.07], [-1.3, 5.14, 18.76], [-1.94, 0.56, 19.94], [-5.08, 3.01, 19.93], [-9.86, 6.95, 6.92], [-7.4, 3.52, 6.93], [-7.4, 6.2, 7.72], [-0.0, 4.27, 7.71], [-8.64, 1.75, 8.62], [-6.16, 1.75, 8.62], [-7.4, 4.43, 9.43], [-9.87, 6.04, 9.42], [-9.87, 3.49, 10.31], [-7.4, 0.0, 10.31], [-7.4, 2.61, 11.17], [-9.87, 0.88, 11.16], [-8.64, 5.23, 12.04], [-6.17, 5.23, 12.04], [-7.4, 0.87, 12.91], [0.0, 2.62, 12.91], [0.0, 0.0, 13.78], [-7.4, 3.49, 13.78], [-7.4, 6.1, 14.64], [-0.01, 4.37, 14.64], [-8.64, 1.73, 15.51], [-6.17, 1.75, 15.52], [-7.42, 4.36, 16.38], [-9.88, 6.1, 16.4], [-9.85, 3.44, 17.19], [-7.42, 0.05, 17.22], [-7.39, 2.6, 18.21], [-9.85, 0.91, 18.21], [-8.71, 5.26, 18.98], [-6.26, 5.21, 18.73], [-7.01, 0.66, 19.79], [-0.02, 2.89, 19.76], [-1.8, 0.68, 31.51], [-0.16, 3.0, 31.27], [-2.64, 2.99, 30.11], [-0.96, 5.35, 30.11], [-0.16, 3.01, 28.5], [-1.8, 0.68, 28.61], [-0.97, 5.34, 27.07], [-2.63, 3.0, 27.07], [-1.81, 0.68, 25.64], [-0.16, 3.01, 25.6], [-2.64, 3.0, 24.11], [-0.99, 5.35, 24.13], [-0.13, 3.0, 22.79], [-1.85, 0.72, 22.61], [-0.83, 5.34, 21.28], [-2.63, 2.98, 21.01], [-5.09, 3.01, 31.51], [-3.45, 5.33, 31.27], [-5.93, 5.31, 30.11], [-4.25, 0.7, 30.11], [-3.45, 5.33, 28.5], [-5.09, 3.01, 28.61], [-4.26, 0.68, 27.07], [-5.92, 5.33, 27.07], [-5.08, 3.0, 25.64], [-3.45, 5.33, 25.56], [-5.88, 5.32, 24.12], [-4.25, 0.68, 24.1], [-3.41, 5.32, 22.61], [-5.06, 2.99, 22.59], [-4.34, 0.7, 21.07], [-5.89, 5.33, 21.27], [-8.38, 5.33, 31.51], [-6.74, 0.68, 31.27], [-9.22, 0.66, 30.11], [-7.54, 3.03, 30.11], [-6.74, 0.68, 28.5], [-8.38, 5.33, 28.61], [-7.55, 3.01, 27.07], [-9.21, 0.67, 27.07], [-8.38, 5.33, 25.6], [-6.73, 0.67, 25.6], [-9.23, 0.67, 24.13], [-7.52, 3.03, 24.14], [-6.76, 0.72, 22.79], [-8.34, 5.34, 22.64], [-7.54, 3.18, 21.05], [-9.29, 0.61, 21.14]], "largest_force_eV_per_A": 0.074}, "run_times": ["structure search with the learned potential PET-MAD and D3 (112 atoms): 233 s on 16 vCPUs (Intel Xeon).", "r²SCAN+rVV10 relaxation of a slab in our DFT code, 7 runs (48 to 112 atoms): 37 to 316 s each on 16 vCPUs (AMD EPYC, Intel Xeon).", "r²SCAN+rVV10 single point of a slab in our DFT code, 3 runs (112 atoms): 140 to 229 s each on 60 vCPUs (Intel Xeon).", "r²SCAN+rVV10 single point of a slab in our DFT code, 4 runs (48 to 64 atoms): 77 to 133 s each on 16 vCPUs (AMD EPYC, Intel Xeon)."]}